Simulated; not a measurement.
{"formula": "Zr2NbPt", "space_group": "P4/mmm", "property": "relaxed structure and formation energy", "method": {"name": "r²SCAN", "program": "dft", "known_error": "On alloys and other crystals with few anions or none in our tests, it missed measured formation enthalpies by 0.05 eV per atom and volumes by 1.5% on average. Its competing phases and elements may have used any of our builds. Put on one zero, their energies agreed within 0.13 meV per atom in nine of ten, but about one magnetic run in fifty ended in another state."}, "notes": ["A learned potential took the relaxation's first steps, and DFT finished it. No distortion of lower symmetry was looked for, except any that an order of spins or orbitals brings, so the crystal may be unstable against one.", "The values with spin–orbit coupling rest on a further run, with no atom moved. All the others leave it out.", "The hull is built from a list of measured and predicted phases of these elements, in the same method. Most of those were relaxed by a learned potential and then loosely by DFT, which in a few left the potential's cell as it was.", "In our tests the cohesive energies of 22 transition metals missed by 0.4 eV per atom on average, and a compound carries its elements' errors in proportion.", "The states at the Fermi level are averaged over about 0.1 eV.", "The formation energy is relative to ω-Zr (lower in r²SCAN than its usual form), bcc Nb and fcc Pt.", "Our list of phases has no other structure of this formula, so none was compared."], "structure": {"cell": {"a": 3.389, "c": 6.705}, "sites": [["Zr", "2g", 0, 0, 0.255], ["Nb", "1c", 0.5, 0.5, 0], ["Pt", "1d", 0.5, 0.5, 0.5]], "relaxed_in": "r²SCAN", "before_relaxation": {"source": "a calculated one from the Alexandria database", "space_group": "P4/mmm", "cell": {"a": 3.4, "c": 6.742}, "sites": [["Zr", "2g", 0, 0, 0.2536], ["Nb", "1c", 0.5, 0.5, 0], ["Pt", "1d", 0.5, 0.5, 0.5]]}}, "values": {"formation_energy_eV_per_atom": -0.555, "energy_above_hull_meV_per_atom": 64, "cohesive_energy_eV_per_atom": 6.43, "band_gap_eV": 0.0, "states_at_fermi_level_per_eV_per_atom": 0.75, "unenhanced_sommerfeld_coefficient_mJ_per_K2_per_mol_of_atoms": 1.77, "density_g_per_cm3": 10.14, "volume_Å3_per_atom": 19.25, "magnetic_order": "none", "formation_energy_with_spin_orbit_eV_per_atom": -0.547, "band_gap_with_spin_orbit_eV": 0.0, "states_at_fermi_level_with_spin_orbit_per_eV_per_atom": 0.76, "dimensions_of_bonding": 3, "is_polar": false, "nearest_neighbours_Å": {"Zr–Pt": 2.91, "Zr–Nb": 2.94}, "neighbours": {"Zr": "4 Pt at 2.91 Å, 4 Nb at 2.94 Å and 6 Zr (1 at 3.29, 4 at 3.39 and 1 at 3.42 Å)", "Nb": "8 Zr at 2.94 Å, 2 Pt at 3.35 Å and 4 Nb at 3.39 Å", "Pt": "8 Zr at 2.91 Å, 2 Nb at 3.35 Å and 4 Pt at 3.39 Å"}, "lowest_mixture_of_other_formulas": [{"formula": "Zr2Pt", "space_group": "I4/mcm", "share_of_atoms": 0.75, "formation_energy_eV_per_atom": -0.825, "structure_is_by_analogy": true}, {"formula": "Nb", "share_of_atoms": 0.25}], "energy_above_that_mixture_meV_per_atom": 64}, "notes_on_the_results": {"notes": ["No lower state came from starting with parallel or opposed spins. The first, coarse run had moments, which died in the relaxation."]}, "run_times": {"relaxation_and_ground_state": ["The learned potential PET-MAD, first guess at the structure, which DFT may not use (4 atoms): 11 s on 4 vCPUs (AMD EPYC).", "r²SCAN single point, 11 runs: from 5 s (4 atoms, 486 k-points, light settings) to 19 s (8 atoms, 216 k-points, spin-polarised, light settings) on 4 vCPUs (AMD EPYC), summing to 2.0 min.", "r²SCAN relaxation, 2 runs (4 atoms, 486 k-points, spin-polarised, 5 steps): 16 to 17 s each on 4 vCPUs (AMD EPYC).", "r²SCAN relaxation (4 atoms, 2,700 k-points, 5 steps): 15 s on 16 vCPUs (AMD EPYC).", "r²SCAN single point with band energies (4 atoms, 512 k-points, bands at 270 k-points): 12 s on 4 vCPUs (AMD EPYC).", "r²SCAN single point with density of states (4 atoms, 1,728 k-points): 14 s on 4 vCPUs (AMD EPYC).", "r²SCAN+SOC single point with density of states (4 atoms, 1,728 k-points): 15 s on 16 vCPUs (AMD EPYC).", "Together these used 21 vCPU-minutes."]}}